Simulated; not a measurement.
{"formula": "Ta3Nb3Rh2", "space_group": "R32", "property": "Bader charges", "method": {"name": "r²SCAN, with Bader's analysis of the density", "program": "our DFT code", "known_error": "In our tests on over 100 crystals, our DFT code's and VASP's mean charges of an element differed by 0.01 e in the median, and by about 0.3 e at most, in perchlorates, where our DFT code's match a calculation with all the electrons."}, "notes": ["A Bader charge is not an oxidation state: in a salt it's usually smaller, and in an alloy it also counts how the atoms share the space.", "Our own script averages the atoms' charges, and gives any maximum of the density on a bond between two like atoms of a non-metal or metalloid to those atoms.", "Electrons between the atoms, as in an electride, count as an atom's unless the density has a maximum there.", "The values leave out spin–orbit coupling."], "structure": {"cell": {"a": 7.274, "c": 8.911}, "sites": [["Ta", "9d", 0.7505, 0, 0], ["Nb", "9e", 0.2504, 0, 0.5], ["Rh", "6c", 0, 0, 0.2482]], "relaxed_in": "r²SCAN", "starting_structure": "a calculated one from the Open Quantum Materials Database"}, "values": {"mean_charges_e": {"Ta": 0.57, "Nb": 0.64, "Rh": -1.82}, "mean_basin_volumes_Å3": {"Ta": 16.1, "Nb": 15.2, "Rh": 21.0}}, "ground_state": {"method": "r²SCAN", "program": "our DFT code", "energy_above_hull_meV_per_atom": 1, "magnetic_order": "none"}, "run_times": {"this_property": ["Our DFT code, r²SCAN single point with Bader charges (8 atoms, 686 k-points): 56 s on 4 vCPUs (AMD EPYC)."]}}